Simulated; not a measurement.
{"formula": "K3Sb", "space_group": "P6_3/mmc", "property": "electric field gradients and quadrupole couplings", "method": {"name": "r²SCAN+rVV10", "program": "dft", "known_error": "In our tests on 74 crystals, 83 quadrupole couplings of various elements lay typically 10% from the measured ones, and within 25% four times in five, though small ones can be far off."}, "notes": ["The gradients are for atoms at rest. Vzz is the tensor's principal value of largest size. A coupling is the size of eQVzz/h, for the isotope's tabulated quadrupole moment Q (Stone, IAEA, INDC(NDS)-0833, 2021). A site's number counts its element's sites in the structure's order.", "Spin–orbit coupling is left out, which can move the gradients at and beside Sb. In our tests it moved some heavy elements' by next to nothing, and Bi's in Bi₂Se₃ by over half.", "The remaining notes are on the crystal's structure and ground state.", "Without spin–orbit coupling, a narrow gap in r²SCAN+rVV10 of a compound of Sb, Te, Hg or Tl can be too wide as well as too narrow.", "With spin–orbit coupling a gap in r²SCAN+rVV10 is usually too narrow, so it needn't be nearer the real one than the gap without."], "structure": {"cell": {"a": 6.029, "c": 10.675}, "sites": [["K", "2b", 0, 0, 0.25], ["K", "4f", "1/3", "2/3", 0.5832], ["Sb", "2c", "1/3", "2/3", 0.25]], "relaxed_in": "r²SCAN+rVV10", "starting_structure": "a measured one from the Crystallography Open Database"}, "values": {"sites": {"K1": {"Vzz_1e21_V_per_m2": 3.98, "asymmetry": 0.0, "isotope": "39K", "quadrupole_coupling_size_MHz": 5.81, "highest_NQR_line_MHz": 2.9}, "K2": {"Vzz_1e21_V_per_m2": -1.17, "asymmetry": 0.0, "isotope": "39K", "quadrupole_coupling_size_MHz": 1.71, "highest_NQR_line_MHz": 0.853}, "Sb": {"Vzz_1e21_V_per_m2": 2.96, "asymmetry": 0.0, "Vzz_axis": "along c (towards a neighbouring K)", "isotope": "121Sb", "quadrupole_coupling_size_MHz": 38.8, "highest_NQR_line_MHz": 11.7}}}, "ground_state": {"method": "r²SCAN+rVV10", "program": "dft", "energy_above_hull_meV_per_atom": 0, "magnetic_order": "none"}, "notes_on_the_results": {"notes": ["By Löwdin's projections, Sb's p orbital along the axis of Vzz holds 1.57 electrons, and the two across it 1.60 each on average. These counts move charge from anions to cations, so they compare only between sites with like neighbours, and to about 0.03 electron. In our tests an imbalance of under 0.2 electron followed the gradient poorly."]}, "run_times": {"this_property": ["r²SCAN+rVV10 single point with electric field gradients (8 atoms, 144 k-points): 11 s on 4 vCPUs (AMD EPYC).", "r²SCAN+rVV10 single point (8 atoms, 144 k-points): 14 s on 4 vCPUs (AMD EPYC).", "Together these used 1.7 vCPU-minutes."]}}